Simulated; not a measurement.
{"formula": "FeTiO3", "space_group": "R-3", "property": "the elastic constants, and the bulk, shear and Young's moduli", "method": {"name": "small strains, starting from the crystal as relaxed in MS2", "program": "VASP 6.6.1", "run_in": "MS2", "as_run": ["VASP strained the relaxed crystal, in MS2."], "in_general": "The cell is strained slightly along each independent direction, its atoms are relaxed, and the elastic constants are read from the stresses, in the ground state's own method and magnetic order. The moduli are Hill's means for a dense polycrystal at 0 K. They say how a perfect crystal gives at first, and nothing of when it yields or breaks. Our DFT code, VASP or ABINIT gives the forces and stresses, and our own scripts fit the constants to them. Outside our DFT code they also relax the atoms, and they correct VASP's stress for its cutoff."}, "notes": ["VASP strained the relaxed crystal, in MS2."], "values": {"bulk_modulus_in_GPa": 230, "shear_modulus_in_GPa": 98, "Young's_modulus_in_GPa": 257}, "structure": {"cell": {"a": 5.011, "c": 13.114}, "sites": [["Fe", "6c", 0, 0, 0.1587], ["Ti", "6c", 0, 0, 0.3533], ["O", "18f", 0.0188, 0.3559, 0.9161]], "relaxed_in": "MS2", "starting_structure": "a measured one from the Crystallography Open Database"}, "notes_on_the_results": {"notes": ["Elastic constants in GPa (atoms relaxed under strains of about 1%, x along a and y in the plane of a and b): C₁₁ = 381, C₁₂ = 204, C₁₃ = 164, C₃₃ = 282, C₄₄ = 124, C₁₄ = −16.4, C₁₅ = 12.1.", "A polycrystal, by Hill's mean: bulk modulus 230 GPa, shear modulus 97.9 GPa, Young's modulus 257 GPa, Poisson's ratio 0.31."]}, "run_times": {"this_calculation": ["The learned potential PET-OMat, finite-difference Hessian to precondition DFT's relaxation, 5 runs (10 atoms): 13 to 19 s each on 4 vCPUs (AMD EPYC), summing to 79 s.", "VASP, MS2 relaxation in a fixed cell for the elastic constants, 5 runs (10 atoms, 8×8×8 k-mesh): from 7.5 min (2 steps) to 31 min (4 steps) on 16 vCPUs (AMD EPYC), summing to 1.9 h.", "Together these used 31 vCPU-hours."]}}